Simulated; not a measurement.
{"formula": "TiB", "space_group": "Pnma", "property": "phonon spectrum", "method": {"name": "harmonic phonons by finite displacements in r²SCAN", "program": "The DFT code for the forces and phonopy 4.13 for the interpolation, with our own scripts for the force constants and sums", "known_error": "In our tests on crystals that r²SCAN makes metals without moments, the entropy at 298 K was typically 2% from the measured one and at worst 13% too low (13 crystals), the highest optical frequency at Γ, without any longitudinal shift, typically 4% and at worst 14% (14), and the zone's boundary wasn't tested."}, "notes": ["The force constants are from frozen waves at 10 distinct wavevectors, on a superlattice that is at least 10 Å across.", "The electrons are smeared by 0.15 eV, which weakens any anomaly that comes from the Fermi surface.", "The sums over the modes are given whether or not the crystal survives to each temperature, and leave out anharmonicity, thermal expansion and the electrons' part.", "The k-points can move a metal's low modes far: in our tests a denser mesh raised one by half in one metal, and made a large imaginary one real in another.", "An instability that the Fermi surface causes between the calculated wavevectors could be missed, as could a weak one to a uniform strain.", "The Debye temperature is that of a Debye spectrum with the same mean frequency, and can lie far from the usual one, which rests on the sound waves.", "The dispersion's lines are in the reciprocal axes of the conventional cell, and run from Γ up to the wave that doubles the primitive cell. A point with * is interpolated, which is least sure for the lowest branches, and can make a real mode imaginary.", "Wavevectors q are in the reciprocal axes of the conventional cell."], "structure": {"cell": {"a": 6.102, "b": 3.048, "c": 4.558}, "sites": [["Ti", "4c", 0.1776, 0.25, 0.1226], ["B", "4c", 0.03, 0.25, 0.5995]], "relaxed_in": "r²SCAN", "starting_structure": "a measured one from the Crystallography Open Database"}, "values": {"has_imaginary_modes": false, "highest_frequency_cm-1": 773, "optical_frequencies_at_gamma_cm-1": [255, 268, 269, 280, 291, 300, 311, 319, 349, 464, 471, 497, 510, 545, 570, 578, 624, 641, 643, 755, 773], "frequencies_at_zone_boundary_cm-1": {"q = (1/2, 0, 0)": [163, 163, 184, 184, 238, 238, 283, 283, 303, 303, 310, 310, 483, 483, 489, 489, 554, 554, 599, 599, 643, 643, 764, 764], "q = (0, 0, 1/2)": [198, 198, 221, 221, 265, 265, 287, 287, 293, 293, 312, 312, 480, 480, 486, 486, 549, 549, 608, 608, 646, 646, 764, 764], "q = (0, 1/2, 0)": [212, 212, 249, 249, 261, 261, 277, 277, 296, 296, 309, 309, 503, 503, 504, 504, 557, 557, 578, 578, 680, 680, 691, 691], "q = (1/2, 0, 1/2)": [220, 220, 246, 246, 248, 248, 269, 269, 276, 276, 330, 330, 476, 476, 485, 485, 557, 557, 597, 597, 648, 648, 763, 763], "q = (0, 1/2, 1/2)": [240, 240, 255, 255, 267, 267, 279, 279, 318, 318, 326, 326, 509, 509, 511, 511, 560, 560, 578, 578, 688, 688, 693, 693], "q = (1/2, 1/2, 0)": [248, 248, 248, 248, 266, 266, 266, 266, 314, 314, 314, 314, 505, 505, 505, 505, 574, 574, 574, 574, 689, 689, 689, 689], "q = (1/2, 1/2, 1/2)": [248, 248, 248, 248, 284, 284, 284, 284, 319, 319, 319, 319, 512, 512, 512, 512, 570, 570, 570, 570, 693, 693, 693, 693]}, "dispersion_cm-1": {"(ζ, 0, 0)": {"ζ = 0": [0, 0, 0, 255, 268, 269, 280, 291, 300, 311, 319, 349, 464, 471, 497, 510, 545, 570, 578, 624, 641, 643, 755, 773], "ζ = 1/8*": [44, 49, 66, 249, 257, 272, 283, 294, 299, 311, 317, 344, 466, 472, 496, 508, 546, 568, 579, 623, 641, 644, 755, 773], "ζ = 1/4*": [86, 96, 129, 225, 251, 263, 293, 293, 297, 309, 310, 330, 472, 474, 493, 504, 548, 563, 583, 617, 642, 644, 757, 770], "ζ = 3/8*": [126, 142, 184, 199, 221, 272, 275, 294, 300, 306, 306, 317, 478, 480, 488, 497, 550, 558, 590, 609, 642, 644, 760, 767], "ζ = 1/2": [163, 163, 184, 184, 238, 238, 283, 283, 303, 303, 310, 310, 483, 483, 489, 489, 554, 554, 599, 599, 643, 643, 764, 764]}, "(0, ζ, 0)": {"ζ = 0": [0, 0, 0, 255, 268, 269, 280, 291, 300, 311, 319, 349, 464, 471, 497, 510, 545, 570, 578, 624, 641, 643, 755, 773], "ζ = 1/8*": [90, 94, 133, 259, 268, 273, 275, 287, 302, 309, 320, 342, 474, 495, 497, 521, 548, 573, 575, 618, 632, 634, 755, 764], "ζ = 1/4*": [167, 176, 228, 249, 267, 267, 275, 288, 294, 301, 320, 329, 478, 490, 549, 553, 554, 565, 580, 601, 611, 614, 740, 749], "ζ = 3/8*": [211, 230, 235, 249, 263, 268, 271, 277, 287, 300, 314, 317, 483, 488, 538, 540, 557, 559, 578, 590, 636, 639, 711, 730], "ζ = 1/2": [212, 212, 249, 249, 261, 261, 277, 277, 296, 296, 309, 309, 503, 503, 504, 504, 557, 557, 578, 578, 680, 680, 691, 691]}, "(0, 0, ζ)": {"ζ = 0": [0, 0, 0, 255, 268, 269, 280, 291, 300, 311, 319, 349, 464, 471, 497, 510, 545, 570, 578, 624, 641, 643, 755, 773], "ζ = 1/8*": [61, 62, 86, 245, 268, 278, 281, 290, 299, 307, 317, 347, 464, 471, 496, 509, 546, 563, 585, 623, 642, 643, 756, 772], "ζ = 1/4*": [117, 121, 165, 231, 268, 282, 285, 288, 298, 300, 308, 341, 468, 473, 492, 505, 547, 556, 593, 620, 644, 644, 759, 770], "ζ = 3/8*": [164, 174, 218, 229, 258, 269, 289, 291, 294, 296, 303, 328, 475, 475, 486, 497, 548, 551, 601, 614, 645, 645, 762, 767], "ζ = 1/2": [198, 198, 221, 221, 265, 265, 287, 287, 293, 293, 312, 312, 480, 480, 486, 486, 549, 549, 608, 608, 646, 646, 764, 764]}}, "density_of_states": {"bin_width_cm-1": 40, "percent_of_modes": [0, 0, 0, 1, 2, 7, 16, 18, 4, 0, 0, 2, 10, 9, 11, 6, 3, 2, 5, 2]}, "mean_frequency_cm-1": 429, "mean_frequency_by_element_cm-1": {"Ti": 282, "B": 576}, "debye_temperature_of_the_mean_frequency_K": 823, "widest_gap_cm-1": 115, "branch_groups": [{"branches": 12, "range_cm-1": [0, 349], "kinetic_energy_percent": {"Ti": 95}}, {"branches": 12, "range_cm-1": [464, 773], "kinetic_energy_percent": {"B": 95}}], "zero_point_energy_meV_per_atom": 79.7, "vibrational_free_energy_meV_per_atom": {"50 K": 80, "100 K": 79, "200 K": 75, "298 K": 64, "600 K": -2, "1000 K": -143}, "vibrational_entropy_J_per_K_mol_atoms": {"50 K": 0.1, "100 K": 1.6, "200 K": 7.4, "298 K": 13.4, "600 K": 27.7, "1000 K": 39.7}, "isochoric_heat_capacity_J_per_K_mol_atoms": {"50 K": 0.6, "100 K": 4.5, "200 K": 12.7, "298 K": 17.5, "600 K": 22.6, "1000 K": 24.1}, "isochoric_specific_heat_at_298_K_J_per_g_K": 0.596, "mean_on_site_force_constant_N_per_m": {"Ti": 239, "B": 219}, "rms_displacement_along_one_axis_at_298_K_Å": {"Ti": 0.051, "B": 0.061}, "rms_displacement_along_one_axis_at_0_K_Å": {"Ti": 0.037, "B": 0.054}, "rms_displacement_by_axis_at_298_K_Å": {"Ti": {"a": 0.051, "b": 0.052, "c": 0.051}, "B": {"a": 0.062, "b": 0.057, "c": 0.065}}}, "measured": ["Measured: Debye temperature 662 K (calorimetric, traces of TiB2, low-temperature specific heat).", "Measured: standard entropy 30 J/(mol K), or 15 J/(K·mol of atoms) (298 K).", "Measured: standard entropy 24.24 J/(mol K) (298 K)."], "ground_state": {"method": "r²SCAN", "program": "dft", "energy_above_hull_meV_per_atom": 0, "magnetic_order": "none"}, "notes_on_the_results": {"notes": ["The zone's boundary is listed only where a wave doubles the cell. The softest mode there has 86% of its kinetic energy on Ti and 14% on B, and moves the atoms mostly along c. Ti moves furthest."]}, "run_times": {"this_property": ["r²SCAN single point (8 atoms, 1,024 k-points): 13 s on 4 vCPUs (Intel Xeon).", "r²SCAN single point, 44 runs: from 9 s (8 atoms, 1,024 k-points) to 1.9 min (32 atoms, 256 k-points) on 16 vCPUs, summing to 30 min.", "phonopy, phonon spectrum and thermal properties from given force constants (8 atoms): 2 s on 4 vCPUs (AMD EPYC).", "phonopy, phonon density of states from given force constants (8 atoms): 2 s on 4 vCPUs (AMD EPYC).", "phonopy, phonon dispersion from given force constants (8 atoms): 2 s on 4 vCPUs (AMD EPYC).", "Together these used 8.0 vCPU-hours."]}}